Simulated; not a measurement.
{"formula": "RbKBeI4", "space_group": "P2_1/m", "property": "relaxed structure and formation energy", "method": {"name": "r²SCAN+rVV10", "program": "our DFT code"}, "notes": ["The values with spin–orbit coupling rest on a further run, with no atom moved. All the others leave it out. In our tests on six compounds, our DFT code and VASP differed by 0.01 eV per atom on average in the coupling's effect on the formation energy.", "The hull is built from a list of measured and predicted phases of these elements, in the same method. Most of those were relaxed by a learned potential and then loosely by DFT, which in a few left the potential's cell as it was.", "A label such as I1 counts that element's sites, in the structure's order.", "The formation energy is relative to bcc Rb, bcc K, hcp Be and solid I₂.", "Our list of phases has no other structure of this formula, so none was compared.", "The gap of a halide in r²SCAN+rVV10 is typically 25 to 35% too narrow, by our tests.", "With spin–orbit coupling a gap in r²SCAN+rVV10 is usually too narrow, so it needn't be nearer the real one than the gap without."], "values": {"formation_energy_eV_per_atom": -1.28, "energy_above_hull_meV_per_atom": 0, "cohesive_energy_eV_per_atom": 2.92, "band_gap_eV": 4.52, "gap_is_direct": true, "least_direct_gap_eV": 4.52, "density_g_per_cm3": 3.92, "volume_Å3_per_atom": 38.78, "magnetic_order": "none", "formation_energy_with_spin_orbit_eV_per_atom": -1.264, "band_gap_with_spin_orbit_eV": 4.27, "least_direct_gap_with_spin_orbit_eV": 4.27, "dimensions_of_bonding": 3, "is_polar": false, "nearest_neighbours_Å": {"Be–I": 2.41, "K–I": 3.47, "Rb–I": 3.67}, "neighbours": {"Rb": "8 I at 3.67 to 4.00 Å", "K": "9 I at 3.47 to 4.11 Å and 1 Be at 3.80 Å", "Be": "4 I (2 at 2.41, 1 at 2.42 and 1 at 2.44 Å) [BeI₄ tetrahedron]", "I1": "1 Be at 2.44 Å, 4 K (1 at 3.56, 1 at 3.86 and 2 at 4.11 Å) and 1 Rb at 3.67 Å", "I2": "1 Be at 2.42 Å, 1 K at 3.47 Å and 3 Rb (1 at 3.69 and 2 at 4.00 Å)", "I3": "1 Be at 2.41 Å, 2 K at 3.56 and 3.64 Å and 2 Rb at 3.73 and 3.74 Å"}, "lowest_mixture_of_other_formulas": [{"formula": "K2BeI4", "space_group": "P2_1/m", "share_of_atoms": 0.5, "formation_energy_eV_per_atom": -1.259, "structure_is_by_analogy": true}, {"formula": "Rb2BeI4", "space_group": "P2_1/m", "share_of_atoms": 0.5, "formation_energy_eV_per_atom": -1.295, "structure_is_by_analogy": true}], "energy_above_that_mixture_meV_per_atom": -4}, "structure": {"cell": {"a": 7.286, "b": 7.852, "c": 10.095, "beta": 109.93}, "sites": [["Rb", "2e", 0.1879, 0.25, 0.4096], ["K", "2e", 0.3062, 0.25, 0.9644], ["Be", "2e", 0.6888, 0.25, 0.7867], ["I", "2e", 0.8631, 0.25, 0.0405], ["I", "2e", 0.9091, 0.25, 0.6534], ["I", "4f", 0.5188, 0.5017, 0.2724]], "relaxed_in": "r²SCAN+rVV10", "before_relaxation": {"source": "a calculated one from the Alexandria database", "space_group": "P2_1/m", "cell": {"a": 7.77, "b": 8.039, "c": 10.195, "beta": 108.73}, "sites": [["Rb", "2e", 0.2107, 0.25, 0.4211], ["K", "2e", 0.2855, 0.25, 0.9543], ["Be", "2e", 0.7034, 0.25, 0.7961], ["I", "2e", 0.8737, 0.25, 0.042], ["I", "2e", 0.9006, 0.25, 0.6515], ["I", "4f", 0.4959, 0.5079, 0.2578]]}}, "notes_on_the_results": {"notes": ["DFT reaches this structure both by itself and after a learned potential has taken the relaxation's first steps. No distortion of lower symmetry was looked for, except any that an order of spins or orbitals brings, so the crystal may be unstable against one.", "No moments survive from a start with parallel spins.", "The band gap is direct, at Γ."], "on_the_method": {"known_error": "On compounds with a large volume per atom in our tests, it missed measured formation enthalpies by 0.06 eV per atom and volumes by 1.7% on average. Its competing phases and elements may have used any of our builds. Put on one zero, their energies agreed within 0.13 meV per atom in nine of ten, but about one magnetic run in fifty ended in another state."}}, "run_times": {"relaxation_and_ground_state": ["The learned potential PET-MAD, first guess at the structure, which DFT may not use (14 atoms): 16 s on 4 vCPUs (AMD EPYC).", "Our DFT code, r²SCAN+rVV10 single point, 2 runs (14 atoms, 3×3×3 k-mesh, spin-polarised): 13 to 14 s each on 16 vCPUs (Intel Xeon).", "Our DFT code, r²SCAN+rVV10 single point (14 atoms, 18 k-points): 11 s on 4 vCPUs (Intel Xeon).", "Our DFT code, r²SCAN+rVV10 relaxation, 4 runs (14 atoms): from 10 s (18 k-points, 2 steps) to 18 s (12 k-points, 6 steps) on 16 vCPUs (Intel Xeon), summing to 62 s.", "Our DFT code, r²SCAN+rVV10 single point with band energies, 2 runs (14 atoms, 24 k-points): 8 s (bands at 15 k-points) and 14 s (bands at 55 k-points) on 16 vCPUs.", "Our DFT code, r²SCAN+rVV10+SOC single point with band energies, 2 runs (14 atoms, 18 k-points): 18 s (with a search for the band edges over many further k-points) and 35 s (bands at 13 k-points) on 16 vCPUs (Intel Xeon).", "Together these used 46 vCPU-minutes."]}}